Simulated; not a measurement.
{"formula": "TiMnRu2", "space_group": "Fm-3m", "property": "magnetic ground state among collinear orders", "method": {"name": "r²SCAN", "program": "dft", "known_error": "On metals of V to Ni other than oxides and halides in our tests, it told rightly whether a magnet has a net moment or is an antiferromagnet in 82 of 96, made strong magnets' net moments 14% too large on average, and gave moments to 13 of 22 that have no magnetic order. Its competing phases and elements may have used any of our builds. Put on one zero, their energies agreed within 0.13 meV per atom in nine of ten, but about one magnetic run in fifty ended in another state."}, "notes": ["The moments are spins alone, and a site's is that within a sphere whose radius is about 0.4 of its atom's shortest bond.", "Plain r²SCAN's moments in the antiferromagnetic metals that we tested were about right where the measured ones are large, but 1 to 2 μB too high where those are about 2 μB or less. Plain r²SCAN also gives moments, small or large, to many metals that have no magnetic order."], "caution": "Some of these results are doubtful; see the notes after them.", "structure": {"cell": {"a": 6.07}, "sites": [["Ti", "4a", 0, 0, 0], ["Mn", "4b", 0.5, 0.5, 0.5], ["Ru", "8c", 0.25, 0.25, 0.25]], "relaxed_in": "r²SCAN", "starting_structure": "a calculated one from the Alexandria database"}, "values": {"magnetic_order": "antiferromagnetic", "kind_of_order_is_decided_in_this_method": true, "net_moment_μB_per_formula_unit": 0.0, "site_moments_μB": {"Mn": [3.56, -3.56], "Ru": [0.21, -0.21]}, "list_of_orders": [{"order": "the ground state's order (spins opposed in half of the Mn–Mn pairs at 4.29 Å and all at 6.07 Å)", "energy_meV_per_magnetic_atom": -44}, {"order": "parallel spins", "energy_meV_per_magnetic_atom": 0}, {"order": "spins opposed in 2/3 of the Mn–Mn pairs at 4.29 Å and 1/3 at 6.07 Å", "energy_meV_per_magnetic_atom": 40}, {"order": "spins opposed in 2/3 of the Mn–Mn pairs at 4.29 Å and none at 6.07 Å", "energy_meV_per_magnetic_atom": 89}]}, "ground_state": {"method": "r²SCAN", "program": "dft", "energy_above_hull_meV_per_atom": 32}, "notes_on_the_results": {"notes": ["By their coarse meshes of k-points, the list's energies can be several meV off.", "Spins are opposed in half of the Mn–Mn pairs at 4.29 Å and in all at 6.07 Å. The spins form alternating (111) layers, 3.5 Å apart.", "This is the lowest state found from four collinear starts. The list's distances and energies, per Mn, are from rougher runs with fewer k-points, on the structure relaxed from parallel spins. With the two compared states relaxed and with the full k-points, this state lies 43 meV per Mn below parallel spins.", "In its magnetic order, a distortion strains the crystal by up to 0.4%, which is averaged out in the structure that is given."]}}